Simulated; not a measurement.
{"formula": "CaAl6(SO4)4(OH)12", "space_group": "R-3m", "property": "band gap", "method": {"name": "HSE06, without phonons or spin–orbit coupling, but for the values that name the coupling", "program": "dft"}, "notes": ["Whether the gap is direct is left open, since the calculated cell is nearly 2 copies of a smaller one, whose bands it folds together."], "structure": {"cell": {"a": 6.962, "c": 32.873}, "sites": [["Ca", "3a", 0, 0, 0], ["Al", "18h", 0.1653, 0.8347, 0.5842], ["H", "18h", 0.1339, 0.8661, 0.7239], ["H", "18h", 0.1445, 0.8555, 0.2199], ["S", "6c", 0, 0, 0.1519], ["S", "6c", 0, 0, 0.3429], ["O", "6c", 0, 0, 0.1963], ["O", "6c", 0, 0, 0.2986], ["O", "18h", 0.116, 0.884, 0.1368], ["O", "18h", 0.1159, 0.8841, 0.6419], ["O", "18h", 0.1213, 0.8787, 0.9353], ["O", "18h", 0.1298, 0.8702, 0.4267]], "relaxed_in": "r²SCAN+rVV10", "starting_structure": "a calculated one from the Materials Project"}, "values": {"band_gap_eV": 7.95, "gap_type": null, "least_direct_gap_eV": null, "band_gap_with_spin_orbit_eV": 7.95}, "ground_state": {"method": "r²SCAN+rVV10", "program": "dft", "energy_above_hull_meV_per_atom": 0, "band_gap_eV": 6.62, "magnetic_order": "none"}, "notes_on_the_results": {"notes": ["Spin–orbit coupling doesn't change the gap in r²SCAN on this structure, and so is taken not to change HSE06's."], "on_the_method": {"known_error": "In our tests on 19 crystals other than halides to which it gave over 6 eV, HSE06 missed the measured gap, mostly an edge of absorption, by 0.65 eV on average, and was usually too narrow."}}, "run_times": {"this_property": ["HSE06 single point with band energies (51 atoms, 16 k-points, bands at 2 k-points): 36 s on 16 vCPUs (AMD EPYC).", "r²SCAN single point (51 atoms, 25 k-points): 12 s on 4 vCPUs (AMD EPYC).", "r²SCAN single point (51 atoms, 108 k-points): 11 s on 16 vCPUs (AMD EPYC).", "r²SCAN single point with band energies, 2 runs (51 atoms, 25 k-points): 10 s (bands at 8 k-points) and 12 s (bands at 26 k-points) on 16 vCPUs (AMD EPYC).", "r²SCAN+SOC single point with band energies (51 atoms, 25 k-points, with a search for the band edges over many further k-points): 29 s on 16 vCPUs (AMD EPYC).", "Together these used 27 vCPU-minutes.", "Of these, the runs added for a study of the band edges with spin–orbit coupling (methods run: r²SCAN, r²SCAN+SOC) used 17 vCPU-minutes.", "A calculation may also rest on runs that weren't added for it."]}}